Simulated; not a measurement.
{"formula": "CrTiN", "space_group": "P4/nmm", "property": "magnetic ordering temperature, exchange couplings and magnons", "method": {"name": "r²SCAN linear response, with a classical Monte Carlo", "program": "The DFT code and UppASD 6.0.2"}, "notes": ["The spins are turned slightly, with all the electrons free to relax, and the energy is mapped on E = −Σ J e·e over pairs of unit vectors, so a positive J favours parallel spins.", "The Curie–Weiss temperature is much rougher than an ordering temperature, and can have the wrong sign where couplings compete.", "A coupling's neighbours are the number of such pairs that an atom of its first site has, on average.", "The remaining notes are on the crystal's structure and ground state.", "r²SCAN can give a metal moments that are too large, or that the real one lacks, and can choose the wrong order.", "r²SCAN puts the magnetic metals Cr, Fe and Co too low in energy beside many of their compounds, so this crystal's energy above the hull may be too high."], "caution": "Some of these results are doubtful; see the notes after them.", "structure": {"origin_choice": 2, "cell": {"a": 2.991, "c": 7.201}, "sites": [["Cr", "2c", 0.25, 0.25, 0.0856], ["Ti", "2c", 0.25, 0.25, 0.6436], ["N", "2c", 0.25, 0.25, 0.3581]], "relaxed_in": "r²SCAN", "starting_structure": "a calculated one from the Alexandria database"}, "values": {"neel_temperature_K": 1950, "mean_field_temperature_K": 2940, "curie_weiss_temperature_K": -2500, "model_keeps_the_order": true, "magnon_bandwidth_meV": 832, "fastest_magnon_speed_km_per_s": 290, "slowest_magnon_speed_km_per_s": 180, "mean_spins_with_what_they_induce_μB": {"Cr": 1.82}, "chief_couplings": [{"pair": "Cr–Cr", "distance_Å": 2.45, "neighbours": 4, "spins": "opposed", "J_meV": -176.2}, {"pair": "Cr–Cr", "distance_Å": 2.99, "neighbours": 4, "spins": "parallel", "J_meV": -11.0}, {"pair": "Cr–Cr", "distance_Å": 4.23, "neighbours": 4, "spins": "parallel", "J_meV": -6.2}, {"pair": "Cr–Cr", "distance_Å": 4.89, "neighbours": 8, "spins": "opposed", "J_meV": -3.9}, {"pair": "Cr–Cr", "distance_Å": 6.33, "neighbours": 4, "spins": "parallel", "J_meV": 23.9}]}, "ground_state": {"method": "r²SCAN", "program": "dft", "energy_above_hull_meV_per_atom": 58, "magnetic_order": "antiferromagnetic"}, "notes_on_the_results": {"notes": ["The state that began with all its spins parallel has lost its moments, and lies 181 meV per spin above this order in r²SCAN, which is far less than parallel spins do in the model. So its spins don't follow the model, and none of these values can be relied on.", "In this calculation it is a metal. The moment on Ti (0.14 μB) counts as induced, and not as a spin. Induced moments are by Hirshfeld's partitioning.", "All of one atom's couplings add up to: Cr +759 meV. In such a sum each counts as positive where it favours this order. The model fades them out between 12 and 24 Å, and each sum is of the faded ones, though the chief couplings are given whole. In the model, parallel spins lie 702 meV per spin above this order, with the structure held.", "In the model this order is stable against every small turn, so no spiral, canting or other order lies lower.", "The magnons are from linear spin-wave theory without anisotropy. The higher magnons would be broadened by the electrons' spin flips.", "The response is on a k-mesh of 784 points, with a smearing of 0.1 eV.", "A metal's distant couplings converge slowly. In our test on 142 metals of up to 16 atoms, by the force theorem, a k-mesh 1.5 times as fine, with the couplings faded out by 36 Å, changed the mean-field temperature by a median 1%. It changed those stiffnesses and magnon speeds that we would give as values by a median 3%, and one in ten by over 14%, and it reversed the order's stability against small turns in 9 of the metals."]}, "run_times": {"this_property": ["r²SCAN single point (12 atoms, 128 k-points, spin-polarised, light settings): 10 s on 4 vCPUs (AMD EPYC).", "r²SCAN single point with exchange couplings (12 atoms, 784 k-points, spin-polarised): 13 min on 8 vCPUs (Intel Xeon).", "UppASD, classical Heisenberg Monte Carlo temperature scan with the model's ground state and spin waves (4 spins and 3,636 couplings per cell, supercells of some thousands of spins): 6.3 min on 4 vCPUs (AMD EPYC).", "Together these used 2.2 vCPU-hours."]}}